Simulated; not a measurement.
{"formula": "CsTl2SbBr6", "space_group": "R3", "property": "spin–orbit splittings at the band edges", "method": {"name": "r²SCAN with spin–orbit coupling", "program": "dft", "known_error": "In our tests on 11 semiconductors with no atom heavier than tellurium, r²SCAN's split-off energies were typically 5% under the measured ones (in Carrier and Wei, arXiv:cond-mat/0403409), while its gaps are usually too narrow, and its spin splittings have had only one test against measurement (Sakano et al., arXiv:1205.3005)."}, "notes": ["The bands, and so the gap, were made self-consistent with spin–orbit coupling, with no atom moved.", "Coordinates of k are in the reciprocal axes of the conventional cell.", "The remaining notes are on the crystal's structure and ground state.", "Without spin–orbit coupling, the gap in r²SCAN+rVV10 of a halide of Tl or Pb is typically about 10% too narrow.", "With spin–orbit coupling a gap in r²SCAN+rVV10 is usually too narrow, so it needn't be nearer the real one than the gap without."], "values": {"r²SCAN_gap_without_the_coupling_eV": 3.08, "r²SCAN_gap_with_the_coupling_eV": 2.76, "valence_top_at": "near k = (0, 0, 1.25)", "conduction_bottom_at": "near k = (0.27, −0.14, 0.69)", "valence_spin_splitting_meV": 18, "valence_spin_splitting_coefficient_α_eV_Å": 0.15, "conduction_spin_splitting_meV": 260}, "structure": {"cell": {"a": 8.277, "c": 20.14}, "sites": [["Cs", "3a", 0, 0, 0], ["Tl", "3a", 0, 0, 0.2067], ["Tl", "3a", 0, 0, 0.7358], ["Sb", "3a", 0, 0, 0.5256], ["Br", "9b", 0.0636, 0.3698, 0.1147], ["Br", "9b", 0.0886, 0.7041, 0.2801]], "relaxed_in": "r²SCAN+rVV10", "starting_structure": "a calculated one from the Alexandria database"}, "ground_state": {"method": "r²SCAN+rVV10", "program": "dft", "energy_above_hull_meV_per_atom": 87, "magnetic_order": "none"}, "notes_on_the_results": {"notes": ["Without the coupling, neither edge is a threefold level that lies clear of the other bands, so no split-off energy is given.", "Spins at the valence edge: the band's two branches lie 18 meV apart. The edge lies 0.078 Å⁻¹ from the zone-boundary point k = (0, 0, 1.5), where time reversal makes them meet, and 5.3 meV higher than the band there. Near that point they part by 2αk, with a linear coefficient α of 0.15 eV Å across [0 0 1] and 0.12 along it. The spins mix Rashba's pattern with a radial one. Their component along any one axis makes up at most 39% of their squared length, with each direction of k weighted by its splitting squared. Rashba's pattern makes up 23% of the spins' squared length, with the same weights.", "Spins at the conduction edge: the band's two branches lie 262 meV apart. The edge is a valley away from the k-points at which time reversal makes them meet, so it has no linear coefficient. Of such points the band comes nearest to the edge at the zone-boundary point k = (0, 0, 1.5), 91 meV higher, near which its branches part by 2αk, with α of 0.71 eV Å across [0 0 1] and 0.23 along it."]}, "run_times": {"this_property": ["r²SCAN single point, 2 runs (10 atoms): 8 s (3×3×3 k-mesh) and 15 s (98 k-points) on 4 vCPUs (Intel Xeon).", "r²SCAN single point with band energies, 3 runs (10 atoms, 3×3×3 k-mesh): from 15 s (bands at 15 k-points) to 27 s (bands at 44 k-points) on 4 vCPUs (Intel Xeon), summing to 62 s.", "r²SCAN+SOC single point with band energies (10 atoms, 3×3×3 k-mesh, with a search for the band edges over many further k-points): 61 s on 16 vCPUs (Intel Xeon).", "Together these used 22 vCPU-minutes."]}}